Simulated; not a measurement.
{"series": "Co(CH2CHCH2)* + H* → Co* + CH3CHCH2*, on the clean faces of conductors", "what_changes": "the face", "about": "These values are gathered from the members' own records, and the series may have further members that aren't given here. A pair of members is compared in the methods that have both. The methods disagree on it if two put it in opposite orders, each by more than any stated margin, and it's otherwise too close to tell if one is within that margin. Signs are counted likewise. A percentage is null where the mean size is within the margin. Agreement between methods doesn't show that they're right.", "quantities": [{"quantity": "the reaction's energy, in eV", "methods_and_checks": ["Plane-wave PAW DFT. rev-vdW-DF2 made the structures and vibrations, from starts that learned potentials proposed, and r²SCAN+rVV10, optB88-vdW and RPBE are single points on those structures. optB88-vdW is close kin to rev-vdW-DF2, so their agreement shows little, and RPBE has no dispersion, so it binds large fragments too weakly. A star marks what is adsorbed. Each fragment is alone in its cell on a clean face, where a film that grows is crowded and rough. Energies are electronic, with no zero-point energy unless they say so. Against 9 binding energies of H, O and small molecules on Ru, Rh and Ir, derived from measurements, the mean absolute error was 0.33 eV (29% of the mean size) in rev-vdW-DF2, 0.49 (43%) in r²SCAN+rVV10, 0.33 (29%) in optB88-vdW and 0.29 (25%) in RPBE. In rev-vdW-DF2, all of them were too strong. RPBE's error is mostly that of NH₃ and two alkanes, which it binds too weakly or not at all. In rev-vdW-DF2, 7 differences between them of over 0.2 eV (0.61 on average) were 25% off, and 100% had the right sign. So rev-vdW-DF2 missed our pass mark (0.2 eV and 25%, with differences under 50% off and 85% right in sign). Trends between faces are barely tested. No measured case had a halogen, a precursor or a large ligand, or was on Mo or a compound. In all 26 whole reactions that were checked against tabulated enthalpies (of metal halides, carbonyls and RuO₄), all four methods put the way from the gaseous precursor to the film too far uphill, by a mean 1.6 to 1.9 eV a molecule (47% to 57% of the mean size). Their spread doesn't show this error, and how it's shared among the steps is unknown."], "members": [{"member": "Co(0001)", "rev-vdW-DF2": 0.14, "r²SCAN+rVV10": 0.15, "optB88-vdW": 0.09, "RPBE": -0.01}, {"member": "CoAl(110)", "note": "Co(CH2CHCH2)* has a moment, but r²SCAN+rVV10 would make the whole slab a magnet. So that method ran without spin, and its energy includes rev-vdW-DF2's change with spin, of -0.08 eV. Co(CH2CHCH2)* had the program's warning on its electronic state: lower energy magnetic state. Co* has a moment, but r²SCAN+rVV10 would make the whole slab a magnet. So that method ran without spin, and its energy includes rev-vdW-DF2's change with spin, of -0.68 eV. Co* has a moment in RPBE that differs from rev-vdW-DF2's by over 2 μB, so that energy may include the slab's own magnetism. Co* had the program's warning on its electronic state: unconfirmed state.", "rev-vdW-DF2": 0.18, "optB88-vdW": 0.25, "RPBE": 0.32}, {"member": "CoSi(100)", "note": "Co* has a moment, but r²SCAN+rVV10 would make the whole slab a magnet. So that method ran without spin, and its energy includes rev-vdW-DF2's change with spin, of -0.08 eV.", "rev-vdW-DF2": 0.48, "r²SCAN+rVV10": 0.71, "optB88-vdW": 0.42, "RPBE": 0.28}, {"member": "CoSi₂(110)", "rev-vdW-DF2": -0.83, "r²SCAN+rVV10": -0.76, "optB88-vdW": -0.96, "RPBE": -1.08}, {"member": "CoSi₂(111)", "rev-vdW-DF2": 0.64, "r²SCAN+rVV10": 0.41, "optB88-vdW": 0.65, "RPBE": 0.68}]}, {"quantity": "the barrier, as the rise from the reactants to the highest of them, the top and the products, in eV", "methods_and_checks": ["Plane-wave PAW DFT. rev-vdW-DF2 made the structures and vibrations, from starts that learned potentials proposed, and r²SCAN+rVV10, optB88-vdW and RPBE are single points on those structures. optB88-vdW is close kin to rev-vdW-DF2, so their agreement shows little, and RPBE has no dispersion, so it binds large fragments too weakly. A star marks what is adsorbed. Each fragment is alone in its cell on a clean face, where a film that grows is crowded and rough. Energies are electronic, with no zero-point energy unless they say so. Against 15 barriers of small molecules on Ru, Rh, Ir and NiAl, derived from measurements (three are those of functionals that match molecular beams, one of them RPBE), the mean absolute error was 0.41 eV (46% of the mean size) in rev-vdW-DF2, 0.50 (55%) in r²SCAN+rVV10, 0.35 (39%) in optB88-vdW and 0.16 (18%) in RPBE. On average rev-vdW-DF2 put the 7 from the gas 0.56 eV (77%) too low, the 5 splittings on the surface 0.29 eV (31%) too low and the 3 recombinations 0.28 eV (22%) too high. In rev-vdW-DF2, 29 differences between them of over 0.2 eV (0.87 on average) were 58% off, and 86% had the right sign. So rev-vdW-DF2 missed our pass mark (0.2 eV and 25%, with differences under 50% off and 85% right in sign). RPBE met it. Trends between faces are barely tested. No measured case had a halogen, a precursor or a large ligand, or was on Mo or a silicide. In all 26 whole reactions that were checked against tabulated enthalpies (of metal halides, carbonyls and RuO₄), all four methods put the way from the gaseous precursor to the film too far uphill, by a mean 1.6 to 1.9 eV a molecule (47% to 57% of the mean size). Their spread doesn't show this error, and how it's shared among the steps is unknown."], "members": [{"member": "Co(0001)", "r²SCAN+rVV10": 1.14, "optB88-vdW": 1.11, "RPBE": 1.22}, {"member": "CoAl(110)", "note": "Co(CH2CHCH2)* has a moment, but r²SCAN+rVV10 would make the whole slab a magnet. So that method ran without spin, and its energy includes rev-vdW-DF2's change with spin, of -0.08 eV. Co(CH2CHCH2)* had the program's warning on its electronic state: lower energy magnetic state. Co* has a moment, but r²SCAN+rVV10 would make the whole slab a magnet. So that method ran without spin, and its energy includes rev-vdW-DF2's change with spin, of -0.68 eV. Co* has a moment in RPBE that differs from rev-vdW-DF2's by over 2 μB, so that energy may include the slab's own magnetism. Co* had the program's warning on its electronic state: unconfirmed state. The top has a moment, but r²SCAN+rVV10 would make the whole slab a magnet. So that method ran without spin, and its energy includes rev-vdW-DF2's change with spin, of -0.24 eV. The top has a moment in RPBE that differs from rev-vdW-DF2's by over 2 μB, so that energy may include the slab's own magnetism. The top had the program's warning on its electronic state: unconfirmed state. ", "optB88-vdW": 1.49, "RPBE": 1.66}, {"member": "CoSi(100)", "note": "The saddle's mode hardly changes the reacting Co–C or C–H distance, so it's mainly another motion, such as a turn, a slide or an approach to the slab. Co* has a moment, but r²SCAN+rVV10 would make the whole slab a magnet. So that method ran without spin, and its energy includes rev-vdW-DF2's change with spin, of -0.08 eV. The top has a moment, but r²SCAN+rVV10 would make the whole slab a magnet. So that method ran without spin, and its energy includes rev-vdW-DF2's change with spin, of -0.15 eV. ", "rev-vdW-DF2": 0.92, "optB88-vdW": 0.88, "RPBE": 0.78}, {"member": "CoSi₂(110)", "rev-vdW-DF2": 0.56, "r²SCAN+rVV10": 0.58, "optB88-vdW": 0.66, "RPBE": 0.53}, {"member": "CoSi₂(111)", "r²SCAN+rVV10": 1.35, "optB88-vdW": 1.22, "RPBE": 1.31}]}]}